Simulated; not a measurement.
{"formula": "Zn2Ga5Al2", "space_group": "P-1", "property": "plasma frequency and Fermi velocity", "method": {"name": "r²SCAN", "program": "The DFT code and BoltzTraP2 26.3.1", "known_error": "In our tests on 28 metals, its plasma frequencies missed the measured ones by 13% in the median and were mostly too high, most of all in the magnets Fe and FeSn, at 1.7 and 2.6 times the measured."}, "notes": ["BoltzTraP2 interpolated the bands from 15182 irreducible k-points. The sums over the Fermi surface are at 300 K, without spin–orbit coupling. The plasma frequency is Drude's, unscreened. All electrons are taken to have one mean free path λ, which isn't calculated. Correlations that make electrons heavier are left out."], "values": {"plasma_frequency_eV": 8.06, "rms_fermi_velocity_1e5_m_per_s": 11.4, "resistivity_times_mean_free_path_1e-16_ohm_m2": 9.21, "lowest_plasma_frequency_eV": 7.53, "highest_plasma_frequency_eV": 8.51, "resistivity_times_mean_free_path_along_best_axis_1e-16_ohm_m2": 8.53, "resistivity_times_mean_free_path_along_worst_axis_1e-16_ohm_m2": 9.99}, "structure": {"cell": {"a": 4.812, "b": 5.576, "c": 6.192, "alpha": 94.62, "beta": 95.09, "gamma": 107.23}, "sites": [["Zn", "2i", 0.1563, 0.3997, 0.3606], ["Ga", "1a", 0, 0, 0], ["Ga", "2i", 0.3939, 0.7575, 0.8232], ["Ga", "2i", 0.3913, 0.2763, 0.7618], ["Al", "2i", 0.2047, 0.9088, 0.3974]], "relaxed_in": "r²SCAN", "starting_structure": "a calculated one from the Alexandria database"}, "ground_state": {"method": "r²SCAN", "program": "dft", "energy_above_hull_meV_per_atom": 101, "magnetic_order": "none"}, "notes_on_the_results": {"notes": ["The plasma frequency is 8.51 eV at 13° from [1−10], 8.09 at 7° from [111] and 7.53 at 7° from [11−1], with a root mean square of 8.06. On their own k-mesh, these sums have 0.33 states per eV and atom at the Fermi level.", "The resistivity times λ is 8.53 × 10⁻¹⁶ Ω m² at 17° from [1−10], 9.25 at 13° from [111] and 9.99 at 11° from [11−1], with a harmonic mean of 9.21."]}, "run_times": {"this_property": ["r²SCAN single point with band energies, 16 runs (9 atoms, 280 k-points): from 7 s (bands at 272 k-points) to 55 s (bands at 2,530 k-points) on 16 vCPUs, summing to 5.5 min.", "BoltzTraP2, band interpolation and Boltzmann transport, 3 runs (9 atoms, 7 bands): from 12 s (272 irreducible k-points) to 23 s (1,951 irreducible k-points) on 4 vCPUs (AMD EPYC), summing to 49 s.", "BoltzTraP2, band interpolation and Boltzmann transport, 2 runs (9 atoms, 7 bands): 61 s (5,356 irreducible k-points) and 13 min (15,182 irreducible k-points) on 32 vCPUs.", "Together these used 9.0 vCPU-hours."]}}